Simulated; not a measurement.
{"formula": "RbNTeO3F4", "space_group": "P-1", "property": "surface energy and band edges", "of": {"face": "(1 0 0)", "termination": "O, with O at 0.69 Å, half a plane of N2F4 at 0.88 Å and Rb at 1.94 Å beneath it as cut"}, "method": {"name": "r²SCAN on a slab, with HSE06 for the band edges that are marked so", "program": "dft", "known_error": "In our tests on ten faces, ionisation energies were on average 0.4 eV off in HSE06 and 0.8 in r²SCAN, and up to 1.1 and 1.7 too low (MgO), and seven faces' affinities 0.3 and 0.4 eV off on average, and up to 0.9 and 1.2; the surface energy is untested."}, "notes": ["The band edges are the crystal's own, and leave out the face's states in the gap.", "The cut isn't flat, but goes round some atoms.", "The cut breaks 9.8 Rb–F (2.95 to 3.34 Å) and 4.9 Rb–O (3.00 to 3.05 Å) bonds per nm², for the two new faces together.", "The slab is bare and stoichiometric. A learned potential (PET-OMat) chose its cut and starting positions, from which r²SCAN relaxed it, with its middle held. A reconstruction may have been missed.", "The values leave out spin–orbit coupling.", "The remaining notes are on the crystal's structure and ground state.", "The gap in r²SCAN is typically 20 to 30% too narrow, by our tests."], "caution": "Some of these results are doubtful; see the notes after them.", "structure": {"cell": {"a": 8.411, "b": 8.423, "c": 10.236, "alpha": 71.09, "beta": 87.84, "gamma": 66.84}, "sites": [["Rb", "2i", 0.109, 0.2842, 0.3611], ["Rb", "2i", 0.363, 0.7628, 0.7369], ["N", "2i", -0.0012, 0.8129, 0.9841], ["N", "2i", 0.4987, 0.1696, 0.6356], ["Te", "2i", 0.1843, 0.7474, 0.3316], ["Te", "2i", 0.3249, 0.2759, 0.956], ["O", "2i", 0.0111, 0.7219, 0.1092], ["O", "2i", 0.1047, 0.8747, 0.9328], ["O", "2i", 0.135, 0.1558, 0.0942], ["O", "2i", 0.384, 0.1275, 0.6071], ["O", "2i", 0.3459, 0.9081, 0.3936], ["O", "2i", 0.4732, 0.2872, 0.6923], ["F", "2i", -0.0099, 0.3479, 0.6226], ["F", "2i", 0.0037, 0.9519, 0.3788], ["F", "2i", 0.1711, 0.5345, 0.8505], ["F", "2i", 0.2452, 0.6513, 0.5253], ["F", "2i", 0.2798, 0.3728, 0.1028], ["F", "2i", 0.3278, 0.4876, 0.3496], ["F", "2i", 0.4972, 0.6328, 0.0731], ["F", "2i", 0.5008, 0.0709, 0.104]], "relaxed_in": "r²SCAN", "starting_structure": "a calculated one from the Materials Project", "slab": {"atoms": 120, "thickness_A": 23.1, "surface_cell": {"a": 8.42, "b": 10.24, "gamma": 71.1}}}, "values": {"surface_energy_J_per_m2": 0.2, "ionisation_energy_eV": 8.04, "electron_affinity_eV": 3.98, "ionisation_energy_hse06_eV": 9.02, "electron_affinity_hse06_eV": 3.6, "gap_at_face_eV": 3.85, "filled_surface_states_above_valence_top_eV": 0.21, "tensile_surface_stress_averaged_over_directions_N_per_m": 0.0, "outer_atoms_move_out_from_slab_middle_A": {"O": -0.13}}, "ground_state": {"method": "r²SCAN", "program": "dft", "energy_above_hull_meV_per_atom": 0, "magnetic_order": "none"}, "notes_on_the_results": {"notes": ["Relaxing moves O atoms by up to 1.2 Å, so the values are of a face that has rearranged, and may no longer end as it was cut.", "Another cut of this face, which the learned potential puts about as low or lower, wasn't calculated to the end or failed a check."]}, "run_times": {"this_property": ["The learned potential PET-OMat, first guess at the structure, which DFT may not use (40 atoms): 24 s on 4 vCPUs (AMD EPYC).", "The learned potential PET-OMat, screening and relaxations of candidate slabs, 4 runs: from 3.5 min (at most 128 atoms, 1 face) to 23 min (at most 128 atoms, 13 faces) on 16 vCPUs (AMD EPYC), summing to 39 min.", "r²SCAN relaxation in a fixed cell, 6 runs (4 k-points, cell with vacuum): from 34 s (80 atoms, 8 steps) to 3.1 min (80 atoms, 19 steps) on 16 vCPUs, summing to 11 min.", "r²SCAN single point, 11 runs: from 14 s (40 atoms, 3×3×3 k-mesh) to 84 s (120 atoms, 6 k-points, cell with vacuum) on 16 vCPUs, summing to 7.2 min.", "r²SCAN single point with band energies, 4 runs: from 18 s (40 atoms, 12 k-points, bands at 1 k-point) to 2.8 min (120 atoms, 6 k-points, bands at 17 k-points, cell with vacuum) on 16 vCPUs (Intel Xeon), summing to 5.7 min.", "HSE06 single point with band energies (40 atoms, 12 k-points, bands at 4 k-points): 59 s on 32 vCPUs (Intel Xeon).", "HSE06 single point, 2 runs (80 atoms, 4 k-points, cell with vacuum): 3.8 to 4.3 min each on 16 vCPUs (Intel Xeon).", "Together these used 19 vCPU-hours.", "These runs were for 4 cuts of its faces together."]}}